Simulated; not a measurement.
{"formula": "KCaMoF6", "space_group": "P-31c", "property": "electric field gradients and quadrupole couplings", "method": {"name": "r²SCAN+U (U = 2.7 eV on Mo)", "program": "dft", "known_error": "In our tests on 74 crystals, none a known magnet or with a U, 83 quadrupole couplings lay typically 10% from the measured ones, but small ones can be far off, and in four salts with nearly degenerate d orbitals Fe's Mössbauer splittings were mostly 1.6 to 3 times too large."}, "notes": ["The gradients are for atoms at rest. Vzz is the tensor's principal value of largest size. A coupling is the size of eQVzz/h, for the isotope's tabulated quadrupole moment Q (Stone, IAEA, INDC(NDS)-0833, 2021).", "The gradients are those of the magnetic state, whose order, uneven filling of the orbitals or slight distortion can give a site a gradient or an asymmetry that the structure's symmetry forbids. Where it makes a site's atoms differ, the largest is given. An NQR line leaves out the hyperfine field of that order, which would split it.", "The remaining notes are on the crystal's structure and ground state.", "The gap in r²SCAN+U may be too narrow, but a U on Mo or W can also open a gap in a crystal that is really a metal.", "r²SCAN+U can choose the wrong magnetic order, or give one to a crystal that really has none."], "caution": "The crystal's structure or ground state is in some doubt; see the notes after the results.", "values": {"sites": {"K": {"Vzz_1e21_V_per_m2": -0.186, "asymmetry": 0.0, "Vzz_axis": "along c", "isotope": "39K", "quadrupole_coupling_size_MHz": 0.271, "highest_NQR_line_MHz": 0.135}, "Ca": {"Vzz_1e21_V_per_m2": 2.92, "asymmetry": 0.0, "isotope": "43Ca", "quadrupole_coupling_size_MHz": 2.88, "highest_NQR_line_MHz": 0.617}, "Mo": {"Vzz_1e21_V_per_m2": 2.21, "asymmetry": 0.0, "isotope": "95Mo", "quadrupole_coupling_size_MHz": 1.18, "highest_NQR_line_MHz": 0.353}, "F": {"Vzz_1e21_V_per_m2": 6.94, "asymmetry": 0.27}}}, "structure": {"cell": {"a": 5.871, "c": 10.627}, "sites": [["K", "2b", 0, 0, 0], ["Ca", "2c", "1/3", "2/3", 0.25], ["Mo", "2d", "2/3", "1/3", 0.25], ["F", "12i", 0.0243, 0.377, 0.6471]], "relaxed_in": "r²SCAN+U (U = 2.7 eV on Mo)", "starting_structure": "a calculated one from the Alexandria database"}, "ground_state": {"method": "r²SCAN+U", "program": "dft", "energy_above_hull_meV_per_atom": 43, "magnetic_order": "ferromagnetic", "kind_of_order_is_decided_in_this_method": false}, "notes_on_the_results": {"notes": ["The remaining notes are on the crystal's structure and ground state.", "The magnetic order is undecided, since the lowest states are too close to rank with confidence.", "The gap depends on the order: in r²SCAN+U and on the same k-points, another state, with opposed spins and no net moment, has a gap that is 0.12 eV wider."]}, "run_times": {"this_property": ["r²SCAN+U single point with electric field gradients (18 atoms, 150 k-points, spin-polarised): 23 s on 16 vCPUs (Intel Xeon)."]}}